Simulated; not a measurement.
{"formula": "SrZn(SO4)2", "space_group": "R-3", "property": "Bader charges", "method": {"name": "r²SCAN, with Bader's analysis of the density", "program": "our DFT code", "known_error": "In our tests on over 100 crystals, our DFT code's and VASP's mean charges of an element differed by 0.01 e in the median, and by about 0.3 e at most, in perchlorates, where our DFT code's match a calculation with all the electrons."}, "notes": ["A Bader charge is not an oxidation state: in a salt it's usually smaller, and in an alloy it also counts how the atoms share the space.", "Our own script averages the atoms' charges, and gives any maximum of the density on a bond between two like atoms of a non-metal or metalloid to those atoms.", "The remaining notes are on the crystal's structure and ground state.", "The gap in r²SCAN is typically 20 to 30% too narrow, by our tests."], "structure": {"cell": {"a": 4.786, "c": 21.275}, "sites": [["Sr", "3a", 0, 0, 0], ["Zn", "3b", 0, 0, 0.5], ["S", "6c", 0, 0, 0.2468], ["O", "6c", 0, 0, 0.3166], ["O", "18f", 0.0056, 0.2974, 0.2258]], "relaxed_in": "r²SCAN", "starting_structure": "a calculated one from the Alexandria database"}, "values": {"mean_charges_e": {"Sr": 1.73, "Zn": 1.5, "S": 4.07, "O": -1.42}, "mean_basin_volumes_Å3": {"Sr": 16.9, "Zn": 8.7, "S": 3.4, "O": 13.5}}, "ground_state": {"method": "r²SCAN", "program": "our DFT code", "energy_above_hull_meV_per_atom": 24, "magnetic_order": "none"}, "run_times": {"this_property": ["Our DFT code, r²SCAN single point with Bader charges (12 atoms, 320 k-points): 23 s on 4 vCPUs (AMD EPYC)."]}}